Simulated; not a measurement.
{"formula": "SrAl2(PO4)2F2", "space_group": "P2_12_12_1", "property": "vacancy", "of": {"defect": "Sr vacancy", "charge": 0}, "method": {"name": "r²SCAN supercell, relaxed in a fixed cell", "program": "dft", "known_error": "In 25 pure metals the vacancy's energy was 0.3 eV from the measured one on average and up to 1.1 eV off, and five vacancies other than O's in compounds with a gap were 0.2 to 1.1 eV too low; no alloy or metallic compound was checked, and of magnetic compounds only two oxides, whose O vacancies were 0.3 and 0.9 eV too high."}, "notes": ["It is in a supercell of 120 atoms that repeats every 9.3 Å.", "In the compound the chemical potential of Sr is at most its element's, and wherever it is lower, the vacancy costs less by as much.", "Only the neutral defect was calculated, though in a crystal with a gap a charged one may cost less.", "The remaining notes are on the crystal's structure and ground state.", "The gap in r²SCAN is typically 20 to 30% too narrow, by our tests."], "caution": "Some of these results are doubtful; see the notes after them.", "structure": {"cell": {"a": 4.668, "b": 12.029, "c": 12.206}, "sites": [["Sr", "4a", 0.2473, 0.0042, 0.2633], ["Al", "4a", 0.0054, 0.1439, 0.5021], ["Al", "4a", 0.2475, 0.2499, 0.1067], ["P", "4a", 0.0278, 0.5345, 0.4993], ["P", "4a", 0.2459, 0.2599, 0.7165], ["O", "4a", 0.0118, 0.8058, 0.7188], ["O", "4a", 0.0324, 0.7936, 0.2933], ["O", "4a", 0.092, 0.1055, 0.0948], ["O", "4a", 0.0983, 0.6045, 0.6026], ["O", "4a", 0.1305, 0.6424, 0.1494], ["O", "4a", 0.1506, 0.1618, 0.644], ["O", "4a", 0.2003, 0.9518, 0.9593], ["O", "4a", 0.214, 0.5262, 0.9528], ["F", "4a", 0.0165, 0.2919, 0.9937], ["F", "4a", 0.2145, 0.2632, 0.4614]], "relaxed_in": "r²SCAN", "starting_structure": "a measured one from the Crystallography Open Database"}, "values": {"formation_energy_with_its_atom_put_in_its_element_eV": 11.74, "the_same_with_no_atom_moved_eV": 12.14, "element_as": "fcc Sr (space group Fm-3m, ferromagnetic in r²SCAN, unlike the real metal; the moments lower that metal by about 8 meV per Sr atom)", "change_of_net_moment_muB": 2.0}, "ground_state": {"method": "r²SCAN", "program": "dft", "energy_above_hull_meV_per_atom": 0, "magnetic_order": "none"}, "notes_on_the_results": {"notes": ["Relaxing moves the nearest atoms: 7 O by up to 0.12 Å outwards.", "The crystal's gap in r²SCAN is 6.32 eV, and the vacancy leaves 2.0 empty states about 0.2 eV above the valence band. Its filled levels lie up to about 0.1 eV above the valence band.", "Many real oxides, nitrides and halides trap a hole on one or two anions beside a cation's vacancy, and a functional without exact exchange tends to spread it. So such a vacancy's empty levels may lie much deeper in the gap, and nothing here shows that it is a shallow acceptor.", "A learned potential (PET-OMat) gave DFT its first guess, and found no other low minimum by pushing the atoms around this vacancy. Four further starting structures for DFT had a new bond between two of the vacancy's anions. Those gave no clearly lower form."]}, "run_times": {"this_property": ["The learned potential PET-OMat, relaxations of a supercell with a vacancy (119 atoms, 1 defect position): 4.3 min on 16 vCPUs (AMD EPYC).", "r²SCAN relaxation in a fixed cell, 11 runs (4 k-points): from 28 s (119 atoms, 9 steps) to 2.2 min (119 atoms, spin-polarised, 7 steps) on 16 vCPUs, summing to 14 min.", "r²SCAN single point, 23 runs: from 22 s (119 atoms, 4 k-points, spin-polarised) to 4.7 min (119 atoms, 3×3×3 k-mesh, spin-polarised) on 16 vCPUs, summing to 25 min.", "r²SCAN single point (60 atoms, 8 k-points): 57 s on 4 vCPUs (Intel Xeon).", "Together these used 12 vCPU-hours.", "Its runs, timed or not, include those on the perfect crystal, but not any shared ones behind its element's energy."]}}